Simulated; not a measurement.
{"title": "A matched pair for the selective deposition of Ru: Ru(tmm)(CO)₃, with aniline as the inhibitor, on Cu(111) and on SiOCH", "precursor": "Ru(tmm)(CO)₃ [tricarbonyl(trimethylenemethane)ruthenium]", "inhibitor": "aniline", "co-reactant": "H₂ [hydrogen]", "series": ["Selective deposition: each precursor, after aniline, on two surfaces. The first is bare Cu(111), and the second is methylated amorphous SiO₂ (a model of SiOCH), with 2.8 Si–CH₃ and 1.4 OH per nm²", "Selective deposition: Ru(tmm)(CO)₃ [tricarbonyl(trimethylenemethane)ruthenium], after each inhibitor, on two surfaces. The first is bare Cu(111), and the second is methylated amorphous SiO₂ (a model of SiOCH), with 2.8 Si–CH₃ and 1.4 OH per nm²"], "method": "Plane-wave PAW DFT, on periodic slabs. Learned potentials quenched any glass and proposed the poses and paths, and r²SCAN+rVV10 refined the lowest, so it gives the structures, bond lengths and charges. The other functionals' energies are single points on those structures, with hybrids only where the slab has a gap. A lower pose or path may exist, and only a few sorts of first reaction were searched. On a layer those were up to three sorts at what is left of the surface, and one attack on the inhibitor.", "known_errors": "Such calculations failed our test of whether they predict a measured selectivity. A kinetic rule, which we fixed beforehand, turned their energies into a call of growth on one surface, on the other, or with no selectivity. It was right for 22 of 50 published cases (44%), where always saying “no selectivity” is right for 25. Of the 25 selective cases it got 6 and had 3 backwards, and it called 9 of the other 25 selective. Where all the functionals agreed it was right for 19 of 38. On 24 further cases it got 11, as does that same guess. This tests the slabs, the energies and that rule together, and says nothing of any one energy's accuracy. The simpler comparisons of rates that are given here weren't tested themselves, and neither they nor the methods' agreement should be read as a forecast of whether or where a film grows. Each surface is one small, ideal patch, which is taken to stay as it is. A rate is that of the most reactive site that was found, however scarce, so a face with few such sites can seem as reactive as one with many. Steps, grain boundaries, dirt, later reactions, the precursor's decomposition in the gas and the growth of nuclei are left out, so a ratio of first steps' rates isn't a film's selectivity. This method's transition states missed our check against measurements: r²SCAN+rVV10 put 18 of 19, mostly of small molecules on silicon and metals, lower against the gas than experiments do, and was off by 0.38 eV on average (76% of their mean size, or 3.7 decades in a rate at 250 °C), and rev-vdW-DF2 by 0.30 eV (59%). A second check judged r²SCAN+rVV10's mean errors by pass marks that we fixed beforehand. Its measurements are mostly of small molecules, and its desorptions mostly of weakly bound ones, near 200 K. The 55 free-energy barriers to desorption from metals were 22% off, mostly too high, which passes, but is no better than guessing one value for all (rev-vdW-DF2 was 30% off, mostly too low, and misses). Without Au and Ag r²SCAN+rVV10's error is 32%, which would miss. The 31 on bare oxides and graphite were 18% off, which passes (rev-vdW-DF2 was 29% off, and misses). The 20 prefactors of desorption were 1.5 decades off, mostly too high, which only just passes, but is no better than guessing one value for all. The 16 free-energy barriers to a first reaction on metals were 26% off, mostly too low, which misses (rev-vdW-DF2 was 26% off, mostly too low, and misses). The 14 free-energy barriers to a layer's decomposition on metals were 51% off, mostly too high, which misses, and is no better than guessing one value for all (rev-vdW-DF2 was 50% off, and misses). The worst was four times too high, in a perfect layer that left its fragments no free site, and 3 more layers gave no value. The 10 chances that a precursor reacts at a collision were 4.2 decades off, too high in 8, which misses, and is no better than guessing one value for all (rev-vdW-DF2 was 4.0 decades off, too high in 8, and misses). About half of those references are our estimates from the dose that saturates a face, whereas the calculation is for its best site. The 12 chances that H₂ or CH₄ reacts at a collision with a metal were 1.6 decades off, too high in 12, which passes (rev-vdW-DF2 was 1.0 decades off, too high in 10, and passes). The 43 full layers' densities were 27% off, which misses. On metals the outcome was right for 42 of 43 molecules that react on heating, and 18 of 27 that leave whole, which misses. Another 5 of its slowest cases hadn't ended. No rate was checked for a precursor of Mo, Ru or Hf, on a native oxide, or for any precursor on a layer. The SiOCH slab may not be in its lowest form. ", "definitions": "Energies are electronic ones, in eV, with no zero-point term. A binding energy, a top and a reaction energy count from the surface and the molecule apart, and are negative where they lie lower. A reaction's top is its highest saddle, or what stands in for one, and its products may lie higher still. Its barrier is that top above the whole molecule's bound state, as it's given. No barrier was searched between that state and the gas or a path's start, so the desorption barrier is taken as the binding's size. A reaction's values are those of the site where its path was followed, and its product may lie lower at another. A table of the fastest reaction's rates takes each method's own fastest at each temperature. But on a layer each reaction's way in from the gas was followed too, and gives the top where it's the harder step. A layer's loss counts from the intact layer, with any co-reactant apart. It's that of one of the better-held molecules, so a weaker one may go sooner, and the last ones later. A method that has no value for it is given r²SCAN+rVV10's in the fates. Those and the uptakes are a freshly dosed layer's, before any co-reactant. A star marks what is bound to the surface, and ·H a molecule or ligand that has taken up a hydrogen.", "rates": {"about": "Rates are by transition-state theory, from each named method's energies on r²SCAN+rVV10's structures, with a value for each temperature. The spread is the range of the methods' logarithms. rev-vdW-DF2 and optB88-vdW are close kin, so their agreement shows little. Gases are ideal, with their translation, rigid rotation, symmetry number and spin. Calculated vibrations are r²SCAN+rVV10's harmonic ones, of the whole molecule and of the surface's light atoms that it engages. A small imaginary one counts as real, and any under 50 cm⁻¹ is raised to that. Estimated vibrations come from a rule of ours, which turns a gas's rigid motions into soft vibrations and is fitted to calculated ones, so their prefactors are only typical ones. On 919 calculated states, most of them outside that fit, it misses the free energy's thermal part by 12% on average (about 13-fold in a rate at 280 °C), and by far more with bulky ligands, so it's shifted to match a like calculated state where there is one. For a bulky precursor that is bonded or reacting on an insulator's layer, that shift instead comes from fits of ours to how tightly its structure is held, made on about 4,000 calculated states. With each face left out in turn, they miss those states' thermal part by 5% on average (about threefold in a rate at 250 °C). They're less sure in the most crowded states, and at a top that is no saddle. On a conductor's layer the same fits are used, and are less sure, since they were made on insulators. They're corrected there by half of their mean miss on the clean face, for that precursor or else for others. Every site is taken to cover 0.2 nm², to match the calculated one, to ignore its neighbours and to trap each molecule that strikes it while it's empty. Desorption follows from that by detailed balance. “At once” marks a constant over kT/h, about 10¹³ s⁻¹, where this theory fails and no spread is given. A reaction's rate is how fast an unreacted site is converted for good, if that were its only reaction. A product can fall back until its by-product leaves, or until a further step uses it up, which is assumed to take a second. Only the time that a site spends unreacted is counted, unless a reaction's note says otherwise, so a rate can exceed that step's. A layer's group that leaves as a molecule counts as lost only once it's in the gas. An H atom that splits off an arriving molecule on a metal is assumed not to return. The rate includes the wait for a molecule, so it can't exceed the collisions, and methods that all reach that limit may still differ on the barrier. Tunnelling, other conformers and a weakly bound molecule's free gliding are left out, so the spread isn't the whole error. These are single steps on an ideal face, and not rates of growth.", "celsius": [150, 250, 350], "pressures_Pa": {"precursor": 10, "inhibitor": 100, "co-reactant": 100}}, "surfaces": {"Cu(111)": {"is": "bare Cu(111)", "work_function_eV": {"r²SCAN+rVV10": 4.93}}, "SiOCH": {"is": "methylated amorphous SiO₂ (a model of SiOCH), with 2.8 Si–CH₃ and 1.4 OH per nm²", "note": "This is one patch of 1.5 nm² of one glass, whose sites differ from each other and from other patches'. It has strained small rings, and hollows about 5 Å deep. Its methyls are all on top, where a real low-k film also has them inside, and often pores.", "slab's_band_edges_from_the_vacuum_eV": {"r²SCAN+rVV10": {"highest_filled": -7.73, "lowest_empty": -1.43}, "HSE06-D3(BJ)": {"highest_filled": -8.57, "lowest_empty": -1.24}}}}, "precursor_on_the_clean_surfaces": {"Cu(111)": {"cell": "0.88 nm², 64 atoms before the gas, 4×4 k-points and 540 eV", "doubts": ["Some of these results are doubtful; see the notes after them."], "whole_molecule": {"held_by": "3 bonds between its C and the face's Cu and 3 bonds between its Ru and the face's Cu", "shortest_distances_Å": {"its C to the face's Cu": 1.97, "its Ru to the face's Cu": 2.8}, "its_most_stretched_bond": "Ru–C, by 7%", "bader_charge_of_the_bound_molecule_e": -0.49, "binding_energy_eV": {"r²SCAN+rVV10": -0.74, "rev-vdW-DF2": -0.19, "optB88-vdW": -0.2, "spread": "0.55 eV (74%)"}, "vibrations": "calculated", "desorption": {"log10_prefactor_per_second_at_250_C": 18.4, "log10_rate_constant_per_second": {"r²SCAN+rVV10": [10.4, 11.9, 12.9], "rev-vdW-DF2": ["at once", "at once", "at once"], "optB88-vdW": ["at once", "at once", "at once"]}}}, "fastest_reaction_by_r²SCAN+rVV10_at_250_C": {"equation": "Ru(tmm)(CO)₃ → Ru(tmm)(CO)₂* + CO*", "doubts": ["Its top is the highest structure on the lowest way through all that DFT's search calculated, and may be no true saddle.", "Some of these results are doubtful; see the notes after them."], "sort": "scission of its Ru–CO bond", "lengths_at_its_top_Å": {"Ru–C, parting": 2.1}, "bader_charge_of_the_gas's_atoms_at_its_end_e": -0.65, "barrier_eV": {"r²SCAN+rVV10": 0.12, "rev-vdW-DF2": 0.14, "optB88-vdW": 0.16, "spread": "0.04 eV (33%)"}, "top_eV": {"r²SCAN+rVV10": -0.62, "rev-vdW-DF2": -0.05, "optB88-vdW": -0.04, "spread": "0.58 eV (94%)"}, "reaction_energy_eV": {"r²SCAN+rVV10": -1.67, "rev-vdW-DF2": -1.08, "optB88-vdW": -1.12, "spread": "0.59 eV (35%)"}, "vibrations": "calculated", "log10_prefactor_per_second_at_250_C": 13.4, "notes_on_the_results": {"doubts": ["An approximate top stands in for its transition state, so its rate is rough. By r²SCAN+rVV10 at 250 °C its product mostly falls back, so its rate rests on the assumed further step, and would be higher if that is quicker, as when its parts move apart on the metal or one of them desorbs."]}}, "other_reactions": [{"equation": "Ru(tmm)(CO)₃ → Ru(CO)₃* + tmm*", "doubts": ["Some of these results are doubtful; see the notes after them."], "r²SCAN+rVV10": {"reaction_energy_eV": -1.66}, "notes_on_the_results": {"doubts": ["At 250 °C its product mostly falls back.", "One of its bonds parts where no saddle was located, so its saddle is that of another stage.", "Its saddle is very loose, or another motion's.", "On its path the molecule comes near its periodic image, so the values include that contact."]}}, {"equation": "Ru(tmm)(CO)₃ → C₇H₅O₃Ru* + H*, by C–H scission", "r²SCAN+rVV10": {"top_eV": -0.05, "reaction_energy_eV": -0.54}}], "notes_on_the_results": {"doubts": ["The lowest pose, at -1.38 eV in r²SCAN+rVV10, has one of the molecule's own bonds open. It isn't taken as the bound molecule, as a reaction's path opens such a bond on its way. That can be easy, and a molecule that settles in that pose is held more firmly, and may face higher barriers, than is given."]}}, "SiOCH": {"cell": "1.45 nm², 109 atoms before the gas, 1×1 k-points and 540 eV", "whole_molecule": {"held_by": "1 hydrogen bond between its O and the face's H", "shortest_distances_Å": {"its O to the face's H": 2.1}, "bader_charge_of_the_bound_molecule_e": 0.0, "binding_energy_eV": {"r²SCAN+rVV10": -0.62, "rev-vdW-DF2": -0.55, "optB88-vdW": -0.78, "HSE06-D3(BJ)": -0.7, "ωB97M-V": -0.64, "spread": "0.23 eV (37%)"}, "vibrations": "calculated", "desorption": {"log10_prefactor_per_second_at_250_C": 17.4, "log10_rate_constant_per_second": {"r²SCAN+rVV10": [11.4, 12.6, "at once"], "rev-vdW-DF2": [12.3, "at once", "at once"], "optB88-vdW": [9.5, 11.0, 12.0], "HSE06-D3(BJ)": [10.5, 11.8, 12.7], "ωB97M-V": [11.2, 12.4, "at once"], "spread": [2.8, null, null]}}}, "fastest_reaction_by_r²SCAN+rVV10_at_250_C": {"equation": "O–H* + Ru(tmm)(CO)₃ → O–Ru(CO)₃(tmm·H)*", "doubts": ["Some of these results are doubtful; see the notes after them."], "sort": "addition of the face's O–H to its tmm ligand and its Ru", "lengths_at_its_top_Å": {"O–H, parting": 0.99, "H–C, forming": 1.87, "Ru–O, forming": 2.7}, "bader_charge_of_the_gas's_atoms_at_its_end_e": 0.73, "barrier_eV": {"r²SCAN+rVV10": 1.07, "rev-vdW-DF2": 1.01, "optB88-vdW": 1.0, "HSE06-D3(BJ)": 1.14, "ωB97M-V": 1.27, "spread": "0.27 eV (25%)"}, "top_eV": {"r²SCAN+rVV10": 0.46, "rev-vdW-DF2": 0.47, "optB88-vdW": 0.22, "HSE06-D3(BJ)": 0.44, "ωB97M-V": 0.63, "spread": "0.41 eV (89%)"}, "reaction_energy_eV": {"r²SCAN+rVV10": -0.94, "rev-vdW-DF2": -0.77, "optB88-vdW": -1.09, "HSE06-D3(BJ)": -0.95, "ωB97M-V": -1.05, "spread": "0.32 eV (34%)"}, "vibrations": "calculated", "log10_prefactor_per_second_at_250_C": 13.0, "notes_on_the_results": {"doubts": ["By r²SCAN+rVV10 at 250 °C its product mostly falls back, so its rate rests on the assumed further step, and would be higher if that is quicker.", "Its saddle is very loose, or another motion's.", "Its reaction energy is that of a lower form of the product, to which no way was calculated."]}}, "other_reactions": [{"equation": "Ru(tmm)(CO)₃ → Ru(tmm)(CO)₂* + CO", "r²SCAN+rVV10": {"reaction_energy_with_the_by_product_in_the_gas_eV": 1.17}}]}}, "inhibitor_on_the_clean_surfaces": {"Cu(111)": {"cell": "0.88 nm², 64 atoms before the gas, 4×4 k-points and 510 eV", "whole_molecule": {"held_by": "1 bond between its N and the face's Cu", "shortest_distances_Å": {"its N to the face's Cu": 2.21}, "bader_charge_of_the_bound_molecule_e": 0.06, "binding_energy_eV": {"r²SCAN+rVV10": -1.18, "rev-vdW-DF2": -0.86, "optB88-vdW": -0.96, "spread": "0.32 eV (27%)"}, "vibrations": "calculated", "desorption": {"log10_prefactor_per_second_at_250_C": 17.2, "log10_rate_constant_per_second": {"r²SCAN+rVV10": [4.3, 6.8, 8.4], "rev-vdW-DF2": [8.1, 9.8, 11.0], "optB88-vdW": [6.9, 8.9, 10.2], "spread": [3.8, 3.0, 2.6]}}}, "fastest_reaction_by_r²SCAN+rVV10_at_250_C": {"equation": "aniline → NHPh* + H*, by N–H scission", "doubts": ["Some of these results are doubtful; see the notes after them."], "sort": "scission of its N–H bond", "lengths_at_its_top_Å": {"N–H, parting": 1.62}, "bader_charge_of_the_gas's_atoms_at_its_end_e": -0.78, "barrier_eV": {"r²SCAN+rVV10": 1.25, "rev-vdW-DF2": 1.4, "optB88-vdW": 1.56, "spread": "0.31 eV (25%)"}, "top_eV": {"r²SCAN+rVV10": 0.07, "rev-vdW-DF2": 0.54, "optB88-vdW": 0.6, "spread": "0.53 eV"}, "vibrations": "calculated", "log10_prefactor_per_second_at_250_C": 12.5, "notes_on_the_results": {"doubts": ["By r²SCAN+rVV10 at 250 °C its H could return within a second, so its rate holds only if that H is carried off.", "Its reaction energy is that of a lower form of the product, to which no way was calculated."]}}, "log10_rate_of_the_fastest_reaction_per_site_per_second": {"r²SCAN+rVV10": [0.6, 1.4, 1.3], "rev-vdW-DF2": [-3.9, -3.1, -2.5], "optB88-vdW": [-4.7, -3.7, -3.0], "spread": [5.3, 5.1, 4.3]}, "other_reactions": [{"equation": "aniline → C₆H₆N* + H*, by C–H scission"}]}, "SiOCH": {"cell": "1.45 nm², 109 atoms before the gas, 1×1 k-points and 540 eV", "whole_molecule": {"held_by": "1 hydrogen bond between its N and the face's H and 1 hydrogen bond between its H and the face's O", "shortest_distances_Å": {"its N to the face's H": 1.87, "its H to the face's O": 2.24}, "bader_charge_of_the_bound_molecule_e": 0.06, "binding_energy_eV": {"r²SCAN+rVV10": -0.93, "rev-vdW-DF2": -0.91, "optB88-vdW": -1.13, "HSE06-D3(BJ)": -1.05, "ωB97M-V": -0.98, "spread": "0.22 eV (24%)"}, "vibrations": "calculated", "desorption": {"log10_prefactor_per_second_at_250_C": 17.6, "log10_rate_constant_per_second": {"r²SCAN+rVV10": [7.8, 9.7, 10.9], "rev-vdW-DF2": [8.1, 9.9, 11.1], "optB88-vdW": [5.4, 7.8, 9.3], "HSE06-D3(BJ)": [6.3, 8.5, 9.9], "ωB97M-V": [7.2, 9.2, 10.5], "spread": [2.7, 2.1, 1.8]}}}, "fastest_reaction_by_r²SCAN+rVV10_at_250_C": {"equation": "aniline → NHPh* + H*, by N–H scission, opening one of the face's Si–O bonds", "doubts": ["Some of these results are doubtful; see the notes after them."], "sort": "scission of its N–H bond", "lengths_at_its_top_Å": {"N–H, parting": 1.48, "O–Si, parting": 1.95, "H–O, forming": 1.08, "N–Si, forming": 1.84}, "bader_charge_of_the_gas's_atoms_at_its_end_e": -0.11, "barrier_eV": {"r²SCAN+rVV10": 1.51, "rev-vdW-DF2": 1.56, "optB88-vdW": 1.6, "HSE06-D3(BJ)": 1.48, "ωB97M-V": 1.52, "spread": "0.12 eV (8%)"}, "top_eV": {"r²SCAN+rVV10": 0.58, "rev-vdW-DF2": 0.65, "optB88-vdW": 0.48, "HSE06-D3(BJ)": 0.43, "ωB97M-V": 0.53, "spread": "0.22 eV (38%)"}, "vibrations": "calculated", "log10_prefactor_per_second_at_250_C": 12.2, "notes_on_the_results": {"doubts": ["By r²SCAN+rVV10 at 250 °C its product mostly falls back, so its rate rests on the assumed further step, and would be higher if that is quicker."]}}, "log10_rate_of_the_fastest_reaction_per_site_per_second": {"r²SCAN+rVV10": [-7.3, -8.1, -7.2], "rev-vdW-DF2": [-9.6, -8.7, -7.4], "optB88-vdW": [-7.5, -7.0, -5.9], "HSE06-D3(BJ)": [-6.1, -7.3, -6.7], "ωB97M-V": [-6.7, -7.5, -7.1], "spread": [3.5, 1.7, 1.5]}, "other_reactions": [{"equation": "OH* + aniline → NHPh* + H₂O", "r²SCAN+rVV10": {"reaction_energy_with_the_by_product_in_the_gas_eV": 0.24}}]}}, "inhibitor_layers": {"Cu(111)": {"form": "a layer of C₆H₆N from aniline, held by N–Cu bonds (aniline → C₆H₆N* + ½ H₂)", "height_Å": 6.4, "bonds_to_the_face": {"N–Cu": {"for_each_molecule": 2.0, "mean_Å": 2.04}}, "share_of_the_face_hidden_from_above": 1.0, "widest_opening_from_above_Å": 0.1, "widest_opening_with_one_missing_Å": 1.8, "energy_of_adding_the_first_eV": {"r²SCAN+rVV10": -0.46, "rev-vdW-DF2": -0.1, "optB88-vdW": -0.18, "spread": "0.36 eV (78%)"}, "notes_on_the_results": {"doubts": ["At 200 °C, with the inhibitor at 100 Pa and what it gives off at 0.1 Pa, this layer's free energy is about 1.2 eV a cell above that of the clean face, by r²SCAN+rVV10 and a lone molecule's thermal terms. So it would fill only with more of the inhibitor, or less of that gas."]}}, "SiOCH": {"form": "a layer of C₆H₆N and H from aniline, held by N–Si bonds, in which each molecule has opened one of the face's own bonds (aniline → C₆H₆N* + H*)", "doubts": ["Some of these results are doubtful; see the notes after them."], "height_Å": 5.3, "bonds_to_the_face": {"N–Si": {"for_each_molecule": 1.0, "mean_Å": 1.73}}, "hydrogen_bonds": {"the face's O–H to its N": {"for_each_molecule": 0.2, "mean_Å": 1.81}}, "share_of_the_face_hidden_from_above": 0.88, "widest_opening_from_above_Å": 2.2, "widest_opening_with_one_missing_Å": 3.1, "face's_protons_left_in_the_cell": {"O–H": 8}, "energy_of_adding_the_first_eV": {"r²SCAN+rVV10": -0.95, "rev-vdW-DF2": -0.88, "optB88-vdW": -1.04, "HSE06-D3(BJ)": -1.04, "ωB97M-V": -0.98, "spread": "0.16 eV (17%)"}, "notes_on_the_results": {"doubts": ["By r²SCAN+rVV10 this form wouldn't be taken up in 100 s at 100 Pa and then stay for a second, between 100 and 300 °C, so the layer may not form.", "Its first molecule's energy is -0.95 eV in r²SCAN+rVV10, where the separate calculation of its reactions on the clean face gave -0.54, at another site or in another pose or cell.", "The layer with a hole lies 0.5 eV above the best packing of as many molecules, and one of its face's atoms is 3.3 Å from its place on the clean face. So the hole may be more reactive than a site that was never filled."]}}}, "precursor_on_a_full_layer": {"Cu(111)": {"note": "These take the layer as given, though r²SCAN+rVV10 doesn't show it to stay at 350 °C.", "cell": "1.48 nm², with 212 atoms in the slab and its layer, 2×2 k-points and a cutoff of 540 eV", "not_searched": ["No attack on the inhibitor was searched, since none of the usual sorts suits it and this precursor.", "The clean face's reaction Ru(tmm)(CO)₃ → C₇H₅O₃Ru* + H*, by C–H scission wasn't searched here."], "whole_molecule": {"held_by": "no bond or hydrogen bond, going by distances", "shortest_distances_Å": {"its O to an inhibitor's H": 2.63}, "height_of_its_Ru_above_the_undisturbed_layer's_highest_heavy_atom_Å": 4.0, "bader_charge_of_the_bound_molecule_e": -0.01, "binding_energy_eV": {"r²SCAN+rVV10": -0.37, "rev-vdW-DF2": -0.3, "optB88-vdW": -0.46, "spread": "0.16 eV (43%)"}, "vibrations": "estimated", "desorption": {"log10_rate_constant_per_second": {"r²SCAN+rVV10": ["at once", "at once", "at once"], "rev-vdW-DF2": ["at once", "at once", "at once"], "optB88-vdW": ["at once", "at once", "at once"]}}}, "fastest_reaction_by_r²SCAN+rVV10_at_250_C": {"equation": "Ru(tmm)(CO)₃ → Ru(tmm)(CO)₂* + CO*", "doubts": ["Its way in between the inhibitors wasn't followed all the way from the gas, and may have a higher point.", "Some of these results are doubtful; see the notes after them."], "sort": "scission of its Ru–CO bond", "lengths_at_its_top_Å": {"Ru–C, parting": 3.06}, "vibrations": "estimated", "log10_prefactor_per_second_at_250_C": 13.5, "notes_on_the_results": {"doubts": ["By r²SCAN+rVV10 at 250 °C its product mostly falls back, so its rate rests on the assumed further step, and would be higher if that is quicker.", "Its saddle wasn't followed down to the reactants and the products.", "The search drew one of the face's own Cu atoms 6.3 Å up, and the energies include that. No barrier to that was calculated.", "The search drew one of the face's own Cu atoms 6.7 Å up in the products, and the energies include that. No barrier to that was calculated."]}}}, "SiOCH": "It wasn't calculated, since this layer isn't shown to stay at any of these temperatures, by any of the methods."}, "precursor_on_a_layer_with_one_molecule_missing": {"Cu(111)": {"note": "These take the layer as given, though r²SCAN+rVV10 doesn't show it to stay at 350 °C.", "cell": "1.48 nm², with 199 atoms in the slab and its layer, 2×2 k-points and a cutoff of 540 eV", "not_searched": ["No attack on the inhibitor was searched, since none of the usual sorts suits it and this precursor.", "The clean face's reaction Ru(tmm)(CO)₃ → C₇H₅O₃Ru* + H*, by C–H scission wasn't searched here."], "whole_molecule": {"held_by": "no bond or hydrogen bond, going by distances", "shortest_distances_Å": {"its C to an inhibitor's H": 2.69}, "height_of_its_Ru_above_the_undisturbed_layer's_highest_heavy_atom_Å": 3.5, "bader_charge_of_the_bound_molecule_e": -0.02, "binding_energy_eV": {"r²SCAN+rVV10": -0.47, "rev-vdW-DF2": -0.43, "optB88-vdW": -0.64, "spread": "0.21 eV (45%)"}, "vibrations": "estimated", "desorption": {"log10_rate_constant_per_second": {"r²SCAN+rVV10": ["at once", "at once", "at once"], "rev-vdW-DF2": ["at once", "at once", "at once"], "optB88-vdW": [11.3, 12.5, "at once"]}}}, "fastest_reaction_by_r²SCAN+rVV10_at_250_C": {"equation": "Ru(tmm)(CO)₃ → Ru(CO)₃* + tmm*", "doubts": ["Some of these results are doubtful; see the notes after them."], "sort": "scission of its Ru–tmm bond", "lengths_at_its_top_Å": {"Ru–C, parting": 3.02}, "barrier_eV": {"r²SCAN+rVV10": 2.6, "rev-vdW-DF2": 3.03, "optB88-vdW": 3.03, "spread": "0.43 eV (17%)"}, "reaction_energy_eV": {"r²SCAN+rVV10": 1.27, "rev-vdW-DF2": 1.71, "optB88-vdW": 1.54, "spread": "0.44 eV (35%)"}, "vibrations": "estimated", "log10_prefactor_per_second_at_250_C": 11.3, "notes_on_the_results": {"doubts": ["By r²SCAN+rVV10 at 250 °C its product mostly falls back, so its rate rests on the assumed further step, and would be higher if that is quicker, as when its parts move apart on the metal or one of them desorbs."]}}, "log10_rate_of_the_fastest_reaction_per_site_per_second": {"r²SCAN+rVV10": [-29.8, -26.8, -23.9], "rev-vdW-DF2": [-33.1, -26.8, -22.4], "optB88-vdW": [-28.9, -23.4, -19.6], "spread": [4.2, 3.4, 4.3]}}, "SiOCH": "It wasn't calculated, since this layer isn't shown to stay at any of these temperatures, by any of the methods."}, "comparison": {"about": "These are calculated steps on ideal slabs, and no forecast of whether or where a film grows, even where the methods agree. A rule that we built on such steps called 22 of 50 published cases of selective deposition rightly (44%), where always saying “no selectivity” gets 25. What follows comes from the same states as the rates above. The precursor's uptake is how often an empty site gains it for at least a second. Where the bound molecule stays that long, every collision is assumed to count, less any that a calculated saddle before that state turns back. Otherwise it's the collisions times the chance of its likeliest reaction that leaves its central atom there. It has a range where a product can fall back or carry that atom off, or where the whole molecule, if it ignored its neighbours, would fill most sites but leaves within a second, as the further step that uses that state up takes a second or no time. Where r²SCAN+rVV10 has a by-product leave within that second, its calculated exit is the further step, and gives no range. By our own criterion the inhibitor stays where a lone molecule takes the layer's form within 100 s at 100 Pa, and then can't return to the gas within a second. A form that loses an H to a metal, or an acidic one to a bare metallic nitride's N or a metal's adsorbed O (whose hop to the metal is assumed), stays instead unless it's over 0.2 eV uphill in free energy, with that H adsorbed or gone as H₂ at 0.1 Pa, and always where we lack the H's energy. The layer is then taken to be complete, unless heat removes one of its molecules, or takes one over the top of a scission on a metal (other than a β hydrogen's), within a second, which may only thin it, and the precursor then has no rate. Nor has it where a form that wouldn't last crosses such a top, or loses one of two fragments other than H, sooner than it returns to the gas. Otherwise, where no form stays the surface is taken to be clean, though a few molecules may still break there, and where only another form does, whose layer wasn't calculated, the precursor has no rate. A layer is full by our own cut-off on what a further molecule gains, and a missing molecule's site is as it was before the inhibitor came. Further bonds, cross-links and reactions of a molecule's leftover ligands are left out, and only a few sorts of loss were searched. A form that has given off a by-product is assumed not to return, though on a hydroxylated oxide it might, by taking a neighbouring OH's proton.", "the_inhibitor's_fate": {"Cu(111)": {"note": "These leave out its decomposition, which has no calculated rate.", "r²SCAN+rVV10": ["stays but may not fill its layer", "stays only if its by-product can't return", "doesn't stay"], "rev-vdW-DF2": ["doesn't stay", "doesn't stay", "doesn't stay"], "optB88-vdW": ["doesn't stay", "doesn't stay", "doesn't stay"]}, "SiOCH": {"r²SCAN+rVV10": ["doesn't stay by the paths that were found", "doesn't stay by the paths that were found", "doesn't stay"], "rev-vdW-DF2": ["doesn't stay by the paths that were found", "doesn't stay by the paths that were found", "doesn't stay"], "optB88-vdW": ["doesn't stay by the paths that were found", "doesn't stay by the paths that were found", "doesn't stay"], "HSE06-D3(BJ)": ["doesn't stay by the paths that were found", "doesn't stay by the paths that were found", "doesn't stay"], "ωB97M-V": ["doesn't stay by the paths that were found", "doesn't stay by the paths that were found", "doesn't stay"]}}, "log10_of_the_precursor's_uptake_on_Cu(111)_over_that_on_SiOCH": {"without the inhibitor": {"r²SCAN+rVV10": [10.9, "8.8 to 10.2", "5.8 to 11.0"], "rev-vdW-DF2": [6.0, "2.7 to 7.3", "0.8 to 8.3"], "optB88-vdW": ["3.1 to 5.0", "0.7 to 5.3", "-1.4 to 6.6"], "spread": [7.8, 8.1, 7.2]}}, "at_250_C": {"the inhibitor": "By r²SCAN+rVV10, on Cu(111) the inhibitor stays only if its by-product can't return, and on SiOCH it doesn't stay by the paths that were found. On Cu(111) the layer's form lasts only if the H that it loses is carried off. On Cu(111) the full layer's free energy is about 1.7 eV a cell above that of the clean face, with its by-product at 0.1 Pa, so it may not fill. On Cu(111) no rate is given for the layer's loss by heat or H₂. By rev-vdW-DF2 and optB88-vdW, on Cu(111) it doesn't stay.", "without the inhibitor": "By r²SCAN+rVV10, on Cu(111) the precursor is taken up by reacting (Ru(tmm)(CO)₃ → Ru(tmm)(CO)₂* + CO*), at very roughly 10^3 s⁻¹, or at about 10^4 s⁻¹ if the product of another path (Ru(tmm)(CO)₃ → Ru(CO)₃* + tmm*), which can fall back, is used up at once. On Cu(111) the top is approximate, so the rate is rough. On SiOCH the precursor is taken up by reacting (O–H* + Ru(tmm)(CO)₃ → O–Ru(CO)₃(tmm·H)*), at about 10^-6 s⁻¹. On SiOCH that reaction may have an easier way than the one that is given, so the rate may be too low. Its calculated uptake is at least tenfold faster on Cu(111) by r²SCAN+rVV10 and rev-vdW-DF2, but left undecided between the two by optB88-vdW."}}, "run_times": {"about": "Measured hours of all the calculations that this pair draws on, most of which other records share. A card is a GPU.", "programs": ["dft", "dft", "PET-MAD-S 1.6.0", "dft-python", "simple-dftd3 1.7"], "r²SCAN+rVV10": {"core_hours": 1361.62, "card_hours": 0.31}, "rev-vdW-DF2": {"core_hours": 212.71}, "optB88-vdW": {"core_hours": 202.0}, "HSE06-D3(BJ)": {"core_hours": 2.0, "card_hours": 0.12}, "ωB97M-V": {"core_hours": 4.7, "card_hours": 0.23}, "searches, and other runs": {"core_hours": 819.18, "card_hours": 0.25}}}